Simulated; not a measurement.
{"formula": "Sr4BiSe2I", "space_group": "P2/m", "property": "relaxed structure and formation energy", "method": {"name": "r²SCAN+rVV10", "program": "dft"}, "notes": ["A learned potential took the relaxation's first steps, and DFT finished it. No distortion of lower symmetry was looked for, except any that an order of spins or orbitals brings, so the crystal may be unstable against one.", "The values with spin–orbit coupling rest on a further run, with no atom moved. All the others leave it out.", "The hull is built from a list of measured and predicted phases of these elements, in the same method. Most of those were relaxed by a learned potential and then loosely by DFT, which in a few left the potential's cell as it was.", "Without spin–orbit coupling, which lowers free atoms of Tl, Pb, Bi and Po, the cohesive energy is too high.", "A label such as Sr1 counts that element's sites, in the structure's order.", "Our list of phases has no other structure of this formula, so none was compared.", "Its two gaps alone don't show whether spin–orbit coupling has inverted the bands.", "Without spin–orbit coupling, the gap in r²SCAN+rVV10 of a compound of Pb, Bi or Po can be far wider than the real one, as it is in PbTe and Bi₂Te₃.", "With spin–orbit coupling a gap in r²SCAN+rVV10 is usually too narrow, unless the bands are inverted, so it needn't be nearer the real one than the gap without."], "caution": "Some of these results are doubtful; see the notes after them.", "values": {"formation_energy_eV_per_atom": -1.886, "energy_above_hull_meV_per_atom": 50, "cohesive_energy_eV_per_atom": 4.03, "band_gap_eV": 0.33, "gap_is_direct": true, "least_direct_gap_eV": 0.33, "density_g_per_cm3": 5.07, "volume_Å3_per_atom": 34.55, "magnetic_order": "none", "formation_energy_with_spin_orbit_eV_per_atom": -1.876, "band_gap_with_spin_orbit_eV": 0.09, "least_direct_gap_with_spin_orbit_eV": 0.09, "dimensions_of_bonding": 3, "is_polar": false, "nearest_neighbours_Å": {"Sr–Se": 3.1, "Sr–Bi": 3.27, "Sr–I": 3.37}, "neighbours": {"Sr1": "3 Se (2 at 3.11 and 1 at 3.21 Å), 1 Bi at 3.27 Å and 2 I at 3.43 Å", "Sr2": "3 Se (1 at 3.10 and 2 at 3.24 Å), 2 Bi at 3.30 Å and 1 I at 3.37 Å [SrSe₃I, with angles of 89, 91, 92 and 179°]", "Bi": "6 Sr (2 at 3.27 and 4 at 3.30 Å) [octahedron, angles 84 to 96°]", "Se1": "6 Sr (2 at 3.10 and 4 at 3.11 Å)", "Se2": "6 Sr (2 at 3.21 and 4 at 3.24 Å)", "I": "6 Sr (2 at 3.37 and 4 at 3.43 Å)"}, "lowest_mixture_of_other_formulas": [{"formula": "SrSe", "space_group": "Fm-3m", "share_of_atoms": 0.5, "formation_energy_eV_per_atom": -2.388, "structure_is_from": "the Materials Project"}, {"formula": "Sr2BiI", "space_group": "C2/c", "share_of_atoms": 0.5, "formation_energy_eV_per_atom": -1.484, "structure_is_from": "Alexandria"}], "energy_above_that_mixture_meV_per_atom": 50}, "structure": {"cell": {"a": 7.911, "b": 4.617, "c": 7.998, "beta": 108.87}, "sites": [["Sr", "2m", 0.2277, 0, 0.7235], ["Sr", "2n", 0.2435, 0.5, 0.2642], ["Bi", "1a", 0, 0, 0], ["Se", "1f", 0, 0.5, 0.5], ["Se", "1g", 0.5, 0, 0.5], ["I", "1e", 0.5, 0.5, 0]], "relaxed_in": "r²SCAN+rVV10", "before_relaxation": {"source": "a calculated one from the Alexandria database", "space_group": "P2/m", "cell": {"a": 7.992, "b": 4.664, "c": 8.08, "beta": 108.75}, "sites": [["Sr", "2m", 0.2267, 0, 0.7228], ["Sr", "2n", 0.2435, 0.5, 0.2645], ["Bi", "1a", 0, 0, 0], ["Se", "1f", 0, 0.5, 0.5], ["Se", "1g", 0.5, 0, 0.5], ["I", "1e", 0.5, 0.5, 0]]}}, "notes_on_the_results": {"notes": ["With a gap as narrow as this crystal's, r²SCAN+rVV10 can put the wrong valley lowest, as it does in Ge.", "Through its 3 Se and 2 I, Sr1 shares edges with 8 Sr, and corners with 9 Sr (Sr–Se/I–Sr 90 to 180°). Through its 3 Se and 1 I, Sr2 shares edges with 5 Sr, and corners with 10 Sr (Sr–Se/I–Sr 90 to 180°). That count leaves out Bi.", "The formation energy is relative to fcc Sr (ferromagnetic in r²SCAN+rVV10, unlike the real metal; the moments lower that metal by about 8 meV per Sr atom), rhombohedral Bi, trigonal Se and solid I₂.", "No moments survive from a start with parallel spins.", "The band gap is direct, at Γ."], "on_the_method": {"known_error": "On compounds with a large volume per atom in our tests, it missed measured formation enthalpies by 0.06 eV per atom and volumes by 1.7% on average. Its competing phases and elements may have used any of our builds. Put on one zero, their energies agreed within 0.13 meV per atom in nine of ten, but about one magnetic run in fifty ended in another state."}}, "run_times": {"relaxation_and_ground_state": ["The learned potential PET-MAD, first guess at the structure, which DFT may not use (8 atoms): 17 s on 4 vCPUs (Intel Xeon).", "r²SCAN+rVV10 single point, 5 runs (8 atoms): from 8 s (48 k-points, light settings) to 27 s (128 k-points) on 4 vCPUs (Intel Xeon), summing to 79 s.", "r²SCAN+rVV10 relaxation (8 atoms, 72 k-points, 5 steps): 5 s on 16 vCPUs (AMD EPYC).", "r²SCAN+rVV10 single point with band energies (8 atoms, 80 k-points, bands at 137 k-points): 13 s on 16 vCPUs (Intel Xeon).", "r²SCAN+rVV10 single point with band energies (8 atoms, 80 k-points, bands at 5 k-points): 18 s on 4 vCPUs (Intel Xeon).", "r²SCAN+rVV10+SOC single point with band energies, 2 runs (8 atoms, 48 k-points): 13 s (with a search for the band edges over many further k-points) and 16 s (bands at 12 k-points) on 16 vCPUs (Intel Xeon).", "Together these used 20 vCPU-minutes."]}}